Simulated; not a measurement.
{"material": "amorphous SiO₂/largely crystalline HfO₂ with an oxide layer of Na", "family": "dipole layers between amorphous silica and largely crystalline hafnia", "design": {"dopant": "Na", "codopant": null, "share": 50}, "added_cations_1e14_per_cm2": {"Na": 7.26}, "method": "Learned potentials made this structure. NEP89 quenched the two films, and PET-MAD relaxed them, and then, with every mass set to 25 u, melted the middle of the stack at 5000 K, held it at 3200 K for 4.5 ps, cooled it to 1400 K in 9 ps and then to 100 K, and relaxed it. r²SCAN at 500 eV (PAW, Γ point, dipole correction) then relaxed it for up to 12 steps, towards 0.12 eV/Å. Atoms tagged 0 stayed where the potentials put them, and those tagged 2 moved as one body. The undoped stacks' and crystalline oxides' values were calculated beforehand in the DFT code, with the same PAW files. A threshold shift is the vacuum step of a blank, which is the same stack with a layer of HfO₂, less this stack's.", "check_against_measurements": "This method missed its check: for six elements, differences between mean shifts were 0.32 V off, where 0.25 was allowed and predicting no change gives 0.44. That supports a large change's direction, and not its size. The other quantities are unchecked. No measured shift was compared for Na.", "limits": "There is no silicon channel, gate metal or fixed charge, and the layer was put at the interface by hand. The potentials have no explicit long-range electrostatics. PET-MAD's energies favour large dipoles more than r²SCAN's do, so it probably exaggerates differences between layers. The slab's free faces can set its gap. The melt's height is fixed by an assumed volume for each oxide, which the added thickness mostly repeats.", "note": "This is one small glass. Its step scatters from glass to glass by 0.6 to 1.2 V, depending on the layer, so only the mean of many is a prediction. A state's shares are as the DFT code divides it among the atoms, and another division would give other shares.", "zero_of_the_shifts": "The blank only adds HfO₂ to HfO₂, which should shift nothing, yet its vacuum step lies 0.26 ± 0.05 V from that of the stack with no layer, for an unknown cause. So the zero of these shifts is unsure by about that much, and those from the blank were mostly more negative than the measured ones.", "threshold_shift_of_all_cells_V": {"mean": -1.595, "standard_error": 0.097, "cells": 127, "mean_from_the_stack_with_no_layer": -1.33}, "r2SCAN": {"vacuum_step_hafnia_less_silica_eV": -0.497, "slab_gap_eV": 4.403, "highest_filled_state_shares": {"O": 0.95, "Si": 0.0, "Hf": 0.05, "Na": 0.0}, "lowest_empty_state_shares": {"O": 0.63, "Si": 0.15, "Hf": 0.1, "Na": 0.12}, "threshold_shift_V": -1.328, "largest_force_left_eV_per_angstrom": 0.08, "dopants": {"Na": {"effective_coordination_number": 3.58, "oxygen_bond_angstrom": 2.311, "share_of_its_oxygens_on_Si": 0.52, "share_of_its_oxygens_on_Hf": 0.67}}, "Si_O_Si_bridges": 43, "oxygens_on_one_Si": 10, "O_O_bonds": 0}, "structure_from_the_learned_potentials": {"cell_angstrom": [10.5, 10.5, 28.0], "elements": "O Si O O O O O O Si Si O O O Si O O O Si O O Si O O O Si Si O Si Si Si Si O O O O O O Si Si O Si O Si O O O O O Si Si O O O Si O O O Si O O Si O Si O O Si Si O O O O O Hf O O O Hf O O O O O O O O O Hf O Hf O O O O O O O Hf O O O O O Hf O Hf O O O Hf O Hf Hf Hf O O O Hf O Hf Hf O O O Hf Hf O Hf O Hf O O Hf O O O Hf O Hf Hf Hf O Hf O O Na O Na Na Na Na Na O O Na Na O", "tags": "110000110001111101010001101100011000100010010101110001001001010101101000212111222211222212122122111221111212222212121111211221222122111112122111111111111111", "positions_angstrom": [[8.618, 4.387, 12.362], [0.735, 1.208, 9.331], [7.84, 9.416, 5.644], [8.157, 5.403, 7.434], [1.144, 0.239, 5.891], [3.814, 4.537, 5.632], [7.115, 8.812, 10.049], [6.76, 0.926, 9.706], [5.002, 1.686, 6.167], [2.759, 5.348, 6.594], [5.724, 2.92, 5.421], [6.591, 5.243, 17.842], [4.724, 9.802, 10.121], [4.596, 9.652, 11.75], [6.04, 4.095, 12.216], [7.43, 6.489, 11.278], [7.448, 3.324, 8.942], [8.806, 5.613, 11.311], [1.737, 1.59, 8.013], [4.998, 0.404, 12.596], [8.158, 5.497, 5.806], [0.932, 2.723, 5.693], [3.029, 6.828, 6.013], [9.193, 5.047, 9.837], [9.847, 8.256, 11.706], [9.995, 9.21, 8.697], [9.901, 8.517, 10.13], [7.264, 4.054, 13.304], [6.322, 9.556, 6.21], [4.019, 7.942, 6.629], [8.679, 4.283, 8.484], [5.148, 5.559, 10.023], [9.973, 6.63, 11.867], [1.177, 5.092, 6.493], [6.14, 9.698, 7.828], [0.122, 8.522, 5.648], [1.767, 0.875, 13.009], [4.744, 5.787, 8.491], [5.435, 4.437, 5.875], [9.903, 0.354, 8.746], [4.912, 4.263, 11.058], [5.652, 0.36, 5.55], [0.051, 3.935, 6.271], [1.272, 6.82, 18.138], [9.838, 3.474, 7.666], [5.085, 2.972, 10.05], [8.956, 8.503, 7.684], [1.469, 0.135, 10.412], [1.696, 10.164, 11.955], [6.192, 2.312, 9.073], [4.578, 7.365, 8.065], [5.369, 8.294, 5.797], [9.338, 4.465, 5.317], [7.064, 8.051, 11.474], [8.583, 6.984, 5.406], [2.973, 9.179, 6.538], [0.409, 2.508, 10.148], [1.333, 9.26, 6.495], [5.412, 1.902, 7.712], [10.059, 1.88, 14.277], [9.041, 8.372, 6.062], [5.63, 8.369, 12.166], [1.845, 1.586, 6.394], [8.362, 8.682, 12.296], [5.596, 4.886, 7.438], [3.13, 3.247, 16.342], [6.165, 9.944, 9.396], [3.397, 1.702, 5.984], [0.48, 9.12, 12.46], [3.217, 5.222, 8.177], [0.969, 8.95, 8.052], [6.674, 5.241, 5.177], [6.498, 7.776, 22.397], [4.697, 3.621, 16.664], [10.454, 6.038, 22.77], [1.697, 6.912, 15.013], [7.666, 9.32, 16.941], [7.832, 10.382, 15.274], [2.396, 9.534, 22.818], [5.201, 9.525, 22.767], [2.714, 4.278, 20.994], [10.495, 4.289, 20.807], [3.592, 8.267, 17.093], [4.268, 6.071, 15.458], [2.397, 6.028, 22.811], [7.97, 0.779, 21.006], [6.496, 0.777, 22.394], [7.642, 9.53, 22.823], [8.256, 4.094, 18.421], [0.001, 0.781, 20.81], [10.349, 1.182, 16.621], [10.446, 2.541, 22.761], [2.72, 0.779, 21.002], [2.062, 10.084, 15.552], [5.251, 7.771, 20.808], [7.973, 7.784, 21.012], [2.944, 10.296, 17.41], [4.108, 2.44, 19.204], [7.926, 0.787, 17.689], [5.244, 4.275, 20.801], [2.39, 2.533, 22.812], [7.438, 2.628, 14.018], [5.918, 0.902, 18.75], [9.221, 9.476, 19.198], [1.341, 1.377, 15.052], [0.003, 7.795, 20.818], [2.326, 4.483, 17.025], [7.967, 4.285, 21.0], [3.835, 6.028, 21.284], [7.638, 2.53, 22.812], [9.085, 6.034, 21.296], [1.247, 4.282, 22.39], [2.568, 6.502, 16.618], [5.25, 0.772, 20.806], [3.956, 9.57, 19.212], [5.2, 6.021, 22.762], [5.015, 7.997, 18.568], [2.492, 1.832, 16.889], [10.137, 7.66, 18.645], [6.083, 5.837, 15.978], [5.195, 2.529, 22.759], [6.306, 7.722, 16.703], [2.666, 3.028, 14.769], [1.252, 7.784, 22.4], [1.247, 0.782, 22.395], [4.212, 6.051, 19.012], [3.836, 9.529, 21.289], [7.642, 6.026, 22.821], [9.08, 2.534, 21.287], [6.521, 9.368, 18.705], [10.452, 9.542, 22.781], [3.831, 2.529, 21.282], [8.564, 3.57, 16.612], [9.296, 8.205, 16.897], [4.884, 0.529, 17.183], [8.599, 1.779, 15.636], [6.665, 2.872, 18.858], [6.492, 4.278, 22.389], [10.043, 0.713, 18.572], [9.089, 9.534, 21.301], [2.721, 7.781, 21.005], [5.015, 4.116, 18.66], [9.45, 2.607, 19.178], [9.135, 5.95, 19.085], [0.228, 8.561, 15.098], [1.231, 10.158, 18.411], [2.73, 5.218, 13.668], [3.759, 2.211, 12.878], [7.07, 0.404, 13.235], [3.388, 8.544, 14.43], [2.079, 3.921, 9.846], [3.04, 9.2, 12.064], [3.464, 4.263, 11.689], [1.245, 4.526, 18.98], [10.149, 2.553, 12.185], [7.049, 5.264, 14.362]]}, "structure_after_r2SCAN": {"cell_angstrom": [10.5, 10.5, 28.0], "elements": "O Si O O O O O O Si Si O O O Si O O O Si O O Si O O O Si Si O Si Si Si Si O O O O O O Si Si O Si O Si O O O O O Si Si O O O Si O O O Si O O Si O Si O O Si Si O O O O O Hf O O O Hf O O O O O O O O O Hf O Hf O O O O O O O Hf O O O O O Hf O Hf O O O Hf O Hf Hf Hf O O O Hf O Hf Hf O O O Hf Hf O Hf O Hf O O Hf O O O Hf O Hf Hf Hf O Hf O O Na O Na Na Na Na Na O O Na Na O", "tags": "110000110001111101010001101100011000100010010101110001001001010101101000212111222211222212122122111221111212222212121111211221222122111112122111111111111111", "positions_angstrom": [[8.576, 4.372, 12.249], [0.735, 1.212, 9.316], [7.84, 9.416, 5.644], [8.157, 5.403, 7.434], [1.144, 0.239, 5.891], [3.814, 4.537, 5.632], [7.136, 8.852, 10.042], [6.748, 0.94, 9.711], [5.002, 1.686, 6.167], [2.759, 5.348, 6.594], [5.724, 2.92, 5.421], [6.611, 5.326, 17.66], [4.711, 9.786, 10.071], [4.582, 9.634, 11.698], [5.969, 4.118, 12.191], [7.438, 6.507, 11.204], [7.448, 3.324, 8.942], [8.809, 5.634, 11.263], [1.737, 1.59, 8.013], [4.982, 0.395, 12.526], [8.158, 5.497, 5.806], [0.932, 2.723, 5.693], [3.029, 6.828, 6.013], [9.232, 5.073, 9.798], [9.847, 8.252, 11.692], [9.995, 9.21, 8.697], [9.896, 8.493, 10.113], [7.239, 4.086, 13.219], [6.322, 9.556, 6.21], [4.019, 7.942, 6.629], [8.679, 4.283, 8.484], [5.16, 5.58, 10.011], [9.979, 6.625, 11.853], [1.177, 5.092, 6.493], [6.14, 9.698, 7.828], [0.122, 8.522, 5.648], [1.794, 0.913, 12.885], [4.744, 5.787, 8.491], [5.435, 4.437, 5.875], [9.903, 0.354, 8.746], [4.867, 4.286, 11.017], [5.652, 0.36, 5.55], [0.051, 3.935, 6.271], [1.308, 6.9, 17.956], [9.838, 3.474, 7.666], [5.072, 2.99, 10.026], [8.956, 8.503, 7.684], [1.477, 0.118, 10.347], [1.703, 10.166, 11.893], [6.183, 2.322, 9.072], [4.578, 7.365, 8.065], [5.369, 8.294, 5.797], [9.338, 4.465, 5.317], [7.069, 8.061, 11.446], [8.583, 6.984, 5.406], [2.973, 9.179, 6.538], [0.397, 2.52, 10.107], [1.333, 9.26, 6.495], [5.412, 1.902, 7.712], [10.062, 1.913, 14.112], [9.041, 8.372, 6.062], [5.62, 8.354, 12.113], [1.845, 1.586, 6.394], [8.364, 8.668, 12.283], [5.596, 4.886, 7.438], [3.182, 3.325, 16.136], [6.164, 9.958, 9.389], [3.397, 1.702, 5.984], [0.477, 9.144, 12.412], [3.217, 5.222, 8.177], [0.969, 8.95, 8.052], [6.674, 5.241, 5.177], [6.517, 7.855, 22.167], [4.76, 3.708, 16.413], [10.473, 6.116, 22.54], [1.7, 6.995, 14.862], [7.71, 9.371, 16.773], [7.9, 10.411, 15.102], [2.415, 9.612, 22.588], [5.22, 9.604, 22.537], [2.734, 4.357, 20.764], [10.514, 4.368, 20.577], [3.624, 8.358, 16.869], [4.293, 6.174, 15.255], [2.416, 6.106, 22.581], [7.989, 0.858, 20.776], [6.515, 0.855, 22.164], [7.661, 9.608, 22.593], [8.273, 4.172, 18.204], [0.02, 0.859, 20.58], [10.391, 1.277, 16.457], [10.466, 2.619, 22.531], [2.739, 0.857, 20.772], [2.063, 10.161, 15.387], [5.27, 7.849, 20.578], [7.992, 7.862, 20.782], [2.972, 10.381, 17.226], [4.132, 2.507, 18.966], [7.956, 0.868, 17.483], [5.263, 4.354, 20.571], [2.409, 2.611, 22.582], [7.405, 2.662, 13.924], [5.948, 0.988, 18.53], [9.221, 9.544, 18.95], [1.352, 1.459, 14.899], [0.022, 7.873, 20.588], [2.412, 4.559, 16.858], [7.986, 4.363, 20.77], [3.854, 6.106, 21.054], [7.657, 2.608, 22.582], [9.104, 6.112, 21.066], [1.266, 4.36, 22.16], [2.598, 6.586, 16.445], [5.269, 0.851, 20.576], [3.972, 9.648, 18.989], [5.219, 6.1, 22.532], [5.044, 8.082, 18.349], [2.544, 1.916, 16.699], [10.164, 7.727, 18.433], [6.089, 5.903, 15.802], [5.214, 2.607, 22.529], [6.336, 7.787, 16.512], [2.667, 3.127, 14.582], [1.272, 7.862, 22.17], [1.266, 0.861, 22.165], [4.232, 6.141, 18.767], [3.855, 9.608, 21.059], [7.662, 6.105, 22.591], [9.099, 2.612, 21.057], [6.535, 9.455, 18.509], [10.471, 9.62, 22.551], [3.85, 2.608, 21.052], [8.604, 3.659, 16.404], [9.322, 8.236, 16.68], [4.924, 0.604, 16.963], [8.62, 1.827, 15.49], [6.681, 2.953, 18.637], [6.512, 4.356, 22.159], [10.071, 0.788, 18.389], [9.108, 9.612, 21.071], [2.74, 7.86, 20.775], [5.028, 4.193, 18.442], [9.47, 2.689, 18.958], [9.164, 6.023, 18.858], [0.241, 8.65, 14.937], [1.255, 10.224, 18.225], [2.692, 5.306, 13.524], [3.772, 2.233, 12.767], [7.049, 0.486, 13.14], [3.464, 8.604, 14.378], [1.943, 4.064, 9.848], [3.029, 9.182, 12.002], [3.399, 4.301, 11.585], [1.243, 4.58, 18.747], [10.083, 2.589, 12.083], [7.102, 5.349, 14.216]]}, "run_times": ["melt and quench of 2 cells with the learned potential PET-MAD, 64 runs (156 atoms): 2,113 to 5,849 s each on 4 vCPUs (AMD EPYC, Intel Xeon).", "r²SCAN relaxation, 127 runs (156 atoms): 108 to 734 s each on 16 vCPUs (AMD EPYC, Intel Xeon).", "HSE06 single point, 4 runs (156 atoms): 373 to 751 s each on 16 vCPUs (AMD EPYC, Intel Xeon)."]}